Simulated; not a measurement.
{"series": "Groups on a site of As, in monolayer arsenene", "what_changes": "what is put in", "about": "These values are gathered from the members' own records, and the series may have further members that aren't given here. A pair of members is compared in the methods that have both. The methods disagree on it if two put it in opposite orders, each by more than any stated margin, and it's otherwise too close to tell if one is within that margin. Signs are counted likewise. A percentage is null where the mean size is within the margin. Agreement between methods doesn't show that they're right.", "quantities": [{"quantity": "the neutral defect's formation energy, with every element from its own phase, in eV", "methods_and_checks": ["Plane-wave DFT, of single defects or pairs in free-standing monolayers, in cells of 72 to 252 sites at Γ, with no spin–orbit coupling. Each charge's lowest shape and spin was searched for, and charged cells are corrected to a lone defect. HSE06, r²SCAN+rVV10 and rev-vdW-DF2 are relaxed on their own lattices. The screened hybrid, whose exact exchange follows the sheet's screening, is a single point on HSE06's structure. X_Y is X on a site of Y, v a vacancy, ad an adatom and i an interstitial. The levels missed their lab check, by about 15% of the gap against 12 that were measured on substrates, and ordered those no better than chance. HSE06's type of doping was right in 24 of 26 cases. No formation energy was checked against a measurement."], "members": [{"member": "CH_As", "HSE06": 1.25, "r²SCAN+rVV10": 1.17, "rev-vdW-DF2": 1.18}, {"member": "NH_As", "HSE06": 1.54, "r²SCAN+rVV10": 1.29, "rev-vdW-DF2": 1.29}, {"member": "OH_As", "note": "The defect overlaps its images, so this value depends on the cell's size. In r²SCAN+rVV10 it moves by +0.14 eV from Γ to the zone's boundary. The defect bends or strains the whole cell, so its energies depend on the cell's size, and a substrate would change them.", "HSE06": -0.57, "r²SCAN+rVV10": -0.81, "rev-vdW-DF2": -0.92}, {"member": "O₂_As", "note": "The defect overlaps its images, so this value depends on the cell's size. In r²SCAN+rVV10 it moves by +0.27 eV from Γ to the zone's boundary. The defect bends or strains the whole cell, so its energies depend on the cell's size, and a substrate would change them.", "HSE06": -1.72, "r²SCAN+rVV10": -2.15, "rev-vdW-DF2": -2.28}, {"member": "SH_As", "HSE06": 0.1, "r²SCAN+rVV10": 0.06, "rev-vdW-DF2": 0.04}], "agreement": {"margin": 0.1, "all methods": {"on_each_member's_sign": {"agree": 4, "disagree": 0, "too_close_to_tell": 1}, "on_each_pair's_order": {"agree": 10, "disagree": 0}}, "r²SCAN+rVV10 against HSE06": {"on_each_member's_sign": {"agree": 4, "disagree": 0, "too_close_to_tell": 1}, "on_each_pair's_order": {"agree": 10, "disagree": 0}, "mean_difference": -0.208, "mean_absolute_difference_as_percent_of_the_mean_size": 20.1, "mean_absolute_difference_in_changes_between_members_as_percent_of_their_mean_size": 11.4}, "rev-vdW-DF2 against HSE06": {"on_each_member's_sign": {"agree": 4, "disagree": 0, "too_close_to_tell": 1}, "on_each_pair's_order": {"agree": 10, "disagree": 0}, "mean_difference": -0.258, "mean_absolute_difference_as_percent_of_the_mean_size": 24.9, "mean_absolute_difference_in_changes_between_members_as_percent_of_their_mean_size": 15.3}}}, {"quantity": "the (+1/0) level, in eV above the middle of each method's own gap", "methods_and_checks": ["Plane-wave DFT, of single defects or pairs in free-standing monolayers, in cells of 72 to 252 sites at Γ, with no spin–orbit coupling. Each charge's lowest shape and spin was searched for, and charged cells are corrected to a lone defect. HSE06, r²SCAN+rVV10 and rev-vdW-DF2 are relaxed on their own lattices. The screened hybrid, whose exact exchange follows the sheet's screening, is a single point on HSE06's structure. X_Y is X on a site of Y, v a vacancy, ad an adatom and i an interstitial. The levels missed their lab check, by about 15% of the gap against 12 that were measured on substrates, and ordered those no better than chance. HSE06's type of doping was right in 24 of 26 cases. No formation energy was checked against a measurement."], "members": [{"member": "CH_As", "note": "No such level was found in or near the gap."}, {"member": "NH_As", "note": "HSE06's gap is 2.27 eV.", "HSE06": -0.41, "screened hybrid": -0.49, "r²SCAN+rVV10": -0.45, "rev-vdW-DF2": -0.32}, {"member": "OH_As", "note": "HSE06's gap is 2.27 eV. In HSE06 at the charge 0 the group has parted, so this level includes breaking its bond.", "HSE06": -1.32, "screened hybrid": -1.37, "r²SCAN+rVV10": -1.34, "rev-vdW-DF2": -1.2}, {"member": "O₂_As", "note": "HSE06's gap is 2.27 eV. The defect overlaps its images, so this value depends on the cell's size. In r²SCAN+rVV10 it moves by -0.13 eV from Γ to the zone's boundary.", "HSE06": -1.1, "screened hybrid": -1.21, "r²SCAN+rVV10": -1.11, "rev-vdW-DF2": -0.87}, {"member": "SH_As", "note": "No such level was found in or near the gap."}], "agreement": {"margin": 0.1, "all methods": {"on_each_member's_sign": {"agree": 3, "disagree": 0}, "on_each_pair's_order": {"agree": 3, "disagree": 0}}, "screened hybrid against HSE06": {"on_each_member's_sign": {"agree": 3, "disagree": 0}, "on_each_pair's_order": {"agree": 3, "disagree": 0}, "mean_difference": -0.08, "mean_absolute_difference_as_percent_of_the_mean_size": 8.5, "mean_absolute_difference_in_changes_between_members_as_percent_of_their_mean_size": 6.6}, "r²SCAN+rVV10 against HSE06": {"on_each_member's_sign": {"agree": 3, "disagree": 0}, "on_each_pair's_order": {"agree": 3, "disagree": 0}, "mean_difference": -0.0233, "mean_absolute_difference_as_percent_of_the_mean_size": 2.5, "mean_absolute_difference_in_changes_between_members_as_percent_of_their_mean_size": 3.3}, "rev-vdW-DF2 against HSE06": {"on_each_member's_sign": {"agree": 3, "disagree": 0}, "on_each_pair's_order": {"agree": 3, "disagree": 0}, "mean_difference": 0.147, "mean_absolute_difference_as_percent_of_the_mean_size": 15.5, "mean_absolute_difference_in_changes_between_members_as_percent_of_their_mean_size": 15.4}}}, {"quantity": "the (0/-1) level, in eV above the middle of each method's own gap", "methods_and_checks": ["Plane-wave DFT, of single defects or pairs in free-standing monolayers, in cells of 72 to 252 sites at Γ, with no spin–orbit coupling. Each charge's lowest shape and spin was searched for, and charged cells are corrected to a lone defect. HSE06, r²SCAN+rVV10 and rev-vdW-DF2 are relaxed on their own lattices. The screened hybrid, whose exact exchange follows the sheet's screening, is a single point on HSE06's structure. X_Y is X on a site of Y, v a vacancy, ad an adatom and i an interstitial. The levels missed their lab check, by about 15% of the gap against 12 that were measured on substrates, and ordered those no better than chance. HSE06's type of doping was right in 24 of 26 cases. No formation energy was checked against a measurement."], "members": [{"member": "CH_As", "note": "No such level was found in or near the gap."}, {"member": "NH_As", "note": "HSE06's gap is 2.27 eV. At the charge -1, r²SCAN+rVV10 has another shape or spin than HSE06, and rev-vdW-DF2 starts from that.", "HSE06": 0.74, "screened hybrid": 0.77, "r²SCAN+rVV10": 0.67, "rev-vdW-DF2": 0.56}, {"member": "OH_As", "note": "HSE06's gap is 2.27 eV. In HSE06 at the charge 0 the group has parted, so this level includes breaking its bond.", "HSE06": 0.73, "screened hybrid": 0.71, "r²SCAN+rVV10": 0.68, "rev-vdW-DF2": 0.67}, {"member": "O₂_As", "note": "HSE06's gap is 2.27 eV.", "HSE06": 0.66, "screened hybrid": 0.68, "r²SCAN+rVV10": 0.61, "rev-vdW-DF2": 0.49}, {"member": "SH_As", "note": "No such level was found in or near the gap."}], "agreement": {"margin": 0.1, "all methods": {"on_each_member's_sign": {"agree": 3, "disagree": 0}, "on_each_pair's_order": {"agree": 0, "disagree": 0, "too_close_to_tell": 3}}, "screened hybrid against HSE06": {"on_each_member's_sign": {"agree": 3, "disagree": 0}, "on_each_pair's_order": {"agree": 0, "disagree": 0, "too_close_to_tell": 3}, "mean_difference": 0.01, "mean_absolute_difference_as_percent_of_the_mean_size": 3.3, "mean_absolute_difference_in_changes_between_members_as_percent_of_their_mean_size": null}, "r²SCAN+rVV10 against HSE06": {"on_each_member's_sign": {"agree": 3, "disagree": 0}, "on_each_pair's_order": {"agree": 0, "disagree": 0, "too_close_to_tell": 3}, "mean_difference": -0.0567, "mean_absolute_difference_as_percent_of_the_mean_size": 8.0, "mean_absolute_difference_in_changes_between_members_as_percent_of_their_mean_size": null}, "rev-vdW-DF2 against HSE06": {"on_each_member's_sign": {"agree": 3, "disagree": 0}, "on_each_pair's_order": {"agree": 0, "disagree": 0, "too_close_to_tell": 3}, "mean_difference": -0.137, "mean_absolute_difference_as_percent_of_the_mean_size": 19.2, "mean_absolute_difference_in_changes_between_members_as_percent_of_their_mean_size": null}}}]}